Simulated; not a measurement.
{"formula": "SrNpAs2", "space_group": "R-3m", "property": "band gap", "method": {"name": "HSE06, without phonons or spin–orbit coupling", "program": "dft", "known_error": "In our tests HSE06 closed several narrow gaps, of up to 0.3 eV, and an optical one of 0.75 eV. A zero can also be false where the real crystal has a lower symmetry."}, "notes": ["The run keeps the crystal's symmetry, so it could miss a gap that needs orbitals or charges to order.", "The remaining notes are on the crystal's structure and ground state.", "A partly filled 5f shell has several states in r²SCAN, and a calculation can end in one that is up to 0.1 eV per atom above the lowest, with another gap and another ranking of the magnetic orders. In our tests, r²SCAN's volumes for metals with moments on uranium, plutonium or americium ran from 6% too small to 15% too large.", "The ground state's moments on neptunium are the spins alone, without the orbital moments that spin–orbit coupling brings. The real moments on neptunium, and their order, may be quite different, and in many such metals they vanish.", "DFT can miss strong correlation in the 5f bands of neptunium, so the real states at the Fermi level may be quite different.", "r²SCAN+rVV10 can give a metal moments that are too large, or that the real one lacks, and can choose the wrong order."], "caution": "The crystal's structure or ground state is in some doubt; see the notes after the results.", "structure": {"cell": {"a": 4.232, "c": 21.498}, "sites": [["Sr", "3a", 0, 0, 0], ["Np", "3b", 0, 0, 0.5], ["As", "6c", 0, 0, 0.24]], "relaxed_in": "r²SCAN+rVV10", "starting_structure": "a calculated one from the Open Quantum Materials Database"}, "values": {"band_gap_eV": 0.0}, "ground_state": {"method": "r²SCAN+rVV10", "program": "dft", "energy_above_hull_meV_per_atom": 0, "band_gap_eV": 0.0, "band_gap_with_spin_orbit_eV": 0.0, "magnetic_order": "antiferromagnetic", "kind_of_order_is_decided_in_this_method": false}, "notes_on_the_results": {"notes": ["The remaining notes are on the crystal's structure and ground state.", "The magnetic order is undecided, since the lowest states are too close to rank with confidence.", "Spin–orbit coupling takes the ground state's density of states at the Fermi level from 0.32 to 0.59 per eV per atom. So large a change may come from a sharp peak, and is then unreliable."]}, "run_times": {"this_property": ["HSE06 single point with band energies (8 atoms, 100 k-points, bands at 4 k-points, spin-polarised): 82 min on 16 vCPUs (Intel Xeon).", "HSE06 single point with band energies, 3 runs (8 atoms, 100 k-points, bands at 4 k-points, spin-polarised): 97 min to 2.3 h each on 32 vCPUs (Intel Xeon), summing to 5.6 h.", "PBEsol+U single point, 3 runs (8 atoms, 16 k-points, spin-polarised): 6 to 11 s each on 4 vCPUs (Intel Xeon), summing to 23 s.", "PBEsol+U search for the lowest filling of the orbitals (8 atoms, 16 k-points, spin-polarised, light settings): 12 s on 4 vCPUs (Intel Xeon).", "Together these used 203 vCPU-hours."]}}